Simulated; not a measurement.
{"formula": "Ce2Br3Cl2", "space_group": "C2/m", "property": "altermagnetism and spin splitting", "method": {"name": "r²SCAN+U (U = 1 eV on Ce)", "program": "dft", "known_error": "Its classing of a given order agreed with a second analysis for all 137 antiferromagnets in our tests, so it is as sure as the calculated order and structure."}, "notes": ["In the calculated order, spins are opposed in all of the Ce–Ce pairs at 4.27 Å and in none at 4.80 Å. The real crystal's pattern can be another.", "The remaining notes are on the crystal's structure and ground state.", "In our tests on UO₂, CeO₂ and CeF₃, the gap in r²SCAN+U was about 1 to 3 eV too narrow (against the measured gaps in Chen and Kaltsoyannis, J. Phys. Chem. C 126, 11426, 2022; Lukens et al., Chemical Science, 2023; and Itoh et al., Journal of Luminescence, 2009).", "r²SCAN+U can choose the wrong magnetic order, or give one to a crystal that really has none."], "caution": "The crystal's structure or ground state is in some doubt; see the notes after the results.", "values": {"is_altermagnet": false, "largest_spin_moment_within_a_sphere_μB": 1.36}, "structure": {"cell": {"a": 12.964, "b": 4.267, "c": 8.137, "beta": 107.89}, "sites": [["Ce", "4i", 0.3225, 0, 0.7927], ["Br", "2a", 0, 0, 0], ["Br", "4i", 0.1293, 0, 0.4495], ["Cl", "4i", 0.3197, 0, 0.1649]], "relaxed_in": "r²SCAN+U (U = 1 eV on Ce)", "starting_structure": "a calculated one from the Alexandria database"}, "ground_state": {"method": "r²SCAN+U", "program": "dft", "energy_above_hull_meV_per_atom": 8, "magnetic_order": "antiferromagnetic"}, "notes_on_the_results": {"notes": ["It isn't an altermagnet, since a translation takes one spin's atoms to the other's, which makes the two spins' bands the same at every k-point. None of the orders that were searched is one.", "The remaining notes are on the crystal's structure and ground state.", "Against the structure on which the magnetic orders were first compared, the lowest one's relaxation strains the crystal by up to 1.3%."]}}